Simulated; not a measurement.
{"formula": "KLiPb2Br6", "space_group": "R3", "property": "refractive index and optical absorption", "method": {"name": "r²SCAN+rVV10 by independent particles, moved to HSE06's gap, without excitons, local fields, phonons or spin–orbit coupling", "program": "dft", "known_error": "In our tests on 54 crystals with direct gaps over 1.2 eV, it missed the refractive index measured below the gap by 3% on average, while Abbe numbers were about a quarter too high, and absorption near the edge was often only half the measured."}, "notes": ["The onsets share the error of HSE06's gap. In our tests on 56 compounds of Tl, Pb or Bi, HSE06 without spin–orbit coupling missed the measured gap by 0.5 eV on average, and was usually too wide.", "If this is a halide perovskite, its gap with the coupling is far too narrow: in our tests by 0.5 eV with germanium, and in static cubic cells by 1.1 to 2.1 with tin and 1.5 with lead.", "Coordinates of k are in the reciprocal axes of the conventional cell.", "The remaining notes are on the crystal's structure and ground state.", "Without spin–orbit coupling, the gap in r²SCAN+rVV10 of a halide of Tl or Pb is typically about 10% too narrow.", "With spin–orbit coupling a gap in r²SCAN+rVV10 is usually too narrow, so it needn't be nearer the real one than the gap without."], "caution": "Some of these results are doubtful; see the notes after them.", "values": {"refractive_index_at_long_wavelengths": 2.03, "electronic_permittivity": 4.14, "refractive_index_at_589_nm": 2.13, "refractive_index_at_589_nm_by_polarisation": {"across c": 2.14, "along c": 2.12}, "birefringence_at_long_wavelengths": 0.017, "birefringence_at_589_nm": 0.018, "abbe_number": 14, "onset_of_direct_absorption_at_1_per_μm_eV": 3.74, "onset_above_band_gap_eV": 0.11, "onset_of_direct_absorption_at_10_per_μm_eV": 4.04, "direct_absorption_at_589_nm_per_μm": 0, "efficiency_of_an_ideal_solar_cell_0.5_μm_thick_by_direct_absorption_percent": 0.4}, "structure": {"cell": {"a": 7.549, "c": 20.237}, "sites": [["K", "3a", 0, 0, 0], ["Li", "3a", 0, 0, 0.4875], ["Pb", "3a", 0, 0, 0.2928], ["Pb", "3a", 0, 0, 0.8036], ["Br", "9b", 0.0086, 0.363, 0.2262], ["Br", "9b", 0.0221, 0.7255, 0.3988]], "relaxed_in": "r²SCAN+rVV10", "starting_structure": "a calculated one from the Alexandria database"}, "ground_state": {"method": "r²SCAN+rVV10", "program": "dft", "energy_above_hull_meV_per_atom": 63, "magnetic_order": "none"}, "notes_on_the_results": {"notes": ["Every transition is moved up by 0.38 eV, which makes the least direct gap 3.74 eV, as in HSE06. The band gap in HSE06 is 3.63 eV, and without phonons nothing is absorbed between the two.", "The transition across r²SCAN+rVV10's least direct gap, at a point near k = (0.07, −0.04, 0.18), is allowed: its Kane energy 2|p|²/m is 1.61 eV, as a mean over polarisations (2.1 across c and 0.66 along c). Another strong transition lies only 0.15 eV higher, and isn't counted.", "The polarisations' onsets lie close together: their spread, from where one reaches 1 per μm to where all do, is 0.01 eV.", "Up to 11 eV, the mean ε₂, smoothed by 0.1 eV, has peaks of 5.0 at 4.5 eV, 7.4 at 5.2 eV and 4.2 at 9.0 eV.", "Spin–orbit coupling, which is left out, narrows the least direct gap by 1.07 eV, and may move the onsets by as much. The Abbe number would be lower, with the edge so near to blue light. A solar cell's efficiency could be far from this one."]}, "run_times": {"this_property": ["HSE06 single point with band energies (10 atoms, 16 k-points, bands at 2 k-points): 27 s on 16 vCPUs (Intel Xeon).", "r²SCAN+rVV10 single point with independent-particle optics (10 atoms, 4×4×4 k-mesh, 99 bands, k·p interpolation between the k-points): 60 s on 4 vCPUs (Intel Xeon).", "r²SCAN+rVV10 single point with independent-particle optics (10 atoms, 4×4×4 k-mesh, 1 k-point for the optics, 24 empty bands): 65 s on 4 vCPUs (Intel Xeon).", "Together these used 16 vCPU-minutes."]}}